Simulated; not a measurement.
{"material": "amorphous In₂₀Ga₈S₆₆Se₆", "nominal_atomic_percent": {"Ga": 8.0, "In": 20.0, "S": 66.0, "Se": 6.0}, "how_its_cells_were_made": "A learned potential (a NEP) cooled 6 melts of about 100 atoms (starting temperature 1200 K) at 0.7 K/ps, under 0.3 GPa, and another, PET-MAD, annealed them. VASP, in r²SCAN+rVV10 without spin, then relaxed each glass's atoms and volume at 0 K. The melts were cooled under a load, which was chosen to bring six trial glasses near their measured densities. So fast a quench leaves more disorder than a real glass has, and the composition may really crystallise or unmix.", "cell": "Number 2 of 6. One cell's values scatter about the glass's.", "atoms_in_the_cell": {"Ga": 8, "In": 20, "S": 66, "Se": 6}, "structure": {"method": "A learned potential's quench, last relaxed in r²SCAN+rVV10 by our DFT code.", "cubic_cell_side_angstrom": 13.625, "positions_angstrom": {"Ga": [[8.01, 6.45, 7.51], [2.82, 8.41, 5.89], [7.08, 7.6, 10.83], [3.42, 12.04, 5.37], [12.87, 3.69, 3.49], [0.39, 11.9, 1.57], [13.57, 8.77, 8.41], [7.24, 11.31, 11.13]], "In": [[11.33, 3.9, 6.63], [8.96, 6.54, 4.01], [13.3, 11.27, 5.34], [0.48, 1.22, 6.81], [10.38, 0.28, 6.29], [10.72, 11.93, 13.21], [11.43, 9.37, 2.38], [1.6, 3.44, 9.48], [6.42, 13.04, 6.26], [4.35, 1.95, 5.57], [5.64, 9.67, 6.44], [1.53, 4.89, 6.13], [9.62, 2.98, 2.7], [4.98, 5.66, 6.45], [9.74, 10.15, 6.04], [10.22, 7.59, 9.67], [7.5, 2.89, 6.59], [11.7, 11.47, 9.45], [9.34, 8.52, 13.28], [12.75, 9.08, 12.1]], "S": [[0.96, 3.12, 2.03], [8.24, 3.81, 0.6], [3.69, 8.28, 13.15], [8.93, 6.51, 11.62], [3.05, 6.42, 4.83], [7.5, 11.83, 8.87], [4.82, 13.49, 4.26], [2.22, 0.59, 13.39], [0.65, 9.03, 6.29], [0.22, 6.71, 9.29], [5.22, 5.57, 12.65], [5.71, 3.84, 4.81], [11.31, 3.68, 11.6], [2.86, 5.12, 8.18], [2.19, 4.73, 2.05], [5.06, 6.56, 10.83], [4.19, 10.4, 10.49], [13.16, 11.36, 13.17], [9.77, 2.87, 12.44], [10.96, 11.82, 4.66], [9.4, 11.89, 8.08], [4.57, 3.66, 12.39], [6.69, 4.79, 8.2], [3.77, 9.95, 4.48], [7.06, 7.2, 5.54], [7.03, 9.38, 12.33], [10.67, 8.24, 4.51], [7.44, 10.81, 5.28], [2.01, 2.59, 5.33], [4.86, 7.66, 2.36], [6.69, 8.64, 2.33], [13.1, 3.02, 8.31], [7.07, 2.17, 0.24], [11.68, 7.77, 0.44], [2.13, 12.96, 11.66], [9.5, 10.56, 1.33], [4.45, 11.74, 7.39], [9.22, 4.22, 4.86], [12.58, 12.85, 7.45], [8.21, 0.78, 5.09], [12.44, 6.85, 10.79], [2.36, 1.1, 8.87], [9.24, 0.4, 10.75], [1.0, 3.95, 11.86], [11.24, 0.49, 1.01], [5.12, 12.12, 11.1], [12.13, 1.96, 5.02], [0.1, 10.11, 2.97], [3.58, 8.97, 1.51], [11.37, 4.49, 2.02], [11.35, 9.3, 8.02], [8.39, 12.95, 12.32], [7.83, 8.37, 8.8], [1.02, 0.18, 10.26], [0.29, 10.29, 10.05], [10.42, 10.0, 11.33], [2.87, 9.78, 11.89], [5.66, 1.43, 7.65], [10.24, 6.1, 7.59], [6.24, 2.49, 12.02], [1.21, 6.41, 1.3], [12.98, 5.36, 5.13], [4.29, 8.03, 7.65], [12.93, 0.21, 2.16], [1.4, 12.97, 5.02], [13.07, 2.77, 12.4]], "Se": [[11.4, 0.01, 10.99], [7.94, 6.97, 1.59], [2.66, 12.64, 1.22], [1.76, 6.87, 12.87], [9.72, 2.25, 8.01], [9.5, 0.45, 2.48]]}}, "density": {"method": "The volume that VASP's r²SCAN+rVV10 gave after the learned potential's quench.", "known_error": "It was about 4% under the measured density in 32 chalcogenide glasses and films.", "g_per_cm3": 3.57}, "thermal_conductivity": {"method": "Calculated by the harmonic theory of Allen and Feldman, in r²SCAN+rVV10 without spin, by our plane-wave PAW DFT code. That relaxed the cell's atoms again at its volume, to 0.003 eV/Å, and found its force constants by perturbation theory, at 420 eV and Γ. They were interpolated to 4×4×4 wavevectors, with the long-ranged forces of the Born charges. A mode's diffusivity sums its couplings to the others by the heat flux, and we gave that sum's delta function a Gaussian's standard deviation of 0.6 meV, which is four spacings of the lower half of the modes. The modes have Bose–Einstein statistics, and the structure is frozen at every temperature. Anharmonicity, the long free paths of sound waves, any electrons' heat and a film's interfaces are left out.", "known_error": "It usually reads low, and it failed its check on changes. For about 35 chalcogenide glasses and films at room temperature, it gave a median of about 0.75 of the measured value, and 0.6 to 1.15 for eight in ten. Most bulk selenides read about 0.7, as did Ge₂Sb₂Te₅, the best-measured film, while one laboratory's films and two Te-rich glasses mostly read high. It followed the changes among bulk Ge–Ga–Se glasses, but among like tellurides it did worse than assuming none. Other temperatures are unchecked, and many such glasses soften or crystallise below 600 K.", "at_300_k_w_per_m_k": 0.222, "along_x_y_and_z_at_300_k_w_per_m_k": [0.236, 0.237, 0.193], "by_temperature_w_per_m_k": {"100 K": 0.178, "150 K": 0.201, "200 K": 0.213, "250 K": 0.219, "300 K": 0.222, "400 K": 0.226, "500 K": 0.228, "600 K": 0.229}}, "dielectric_response": {"method": "Perturbation theory in r²SCAN+rVV10 by our DFT code, on one shifted k-point, with the ions' part from the harmonic modes at Γ. One soft mode can dominate that part in a cell.", "known_error": "These weren't checked against measurements, and defect levels in a quenched cell's gap can inflate them. In 99 chalcogenide cells the electronic constant was a median 6% above that of a method in VASP, and the static one 9%.", "electronic_dielectric_constant": 6.02, "static_dielectric_constant": 12.3, "mean_born_charges_e": {"Ga": 2.46, "In": 3.12, "S": -1.19, "Se": -0.58}}, "run_times": ["r²SCAN+rVV10 relaxation, perturbation theory with a field and Allen–Feldman sums in our DFT code (100 atoms): 829 s on 16 vCPUs (AMD EPYC)."]}